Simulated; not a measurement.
{"formula": "CaMnZnP", "space_group": "P4/nmm", "property": "relaxed structure and formation energy", "method": {"name": "r²SCAN", "program": "dft", "known_error": "On magnetic metals in our tests, it missed measured formation enthalpies by 0.08 eV per atom and volumes by 2% on average. Its competing phases and elements may have used any of our builds. Put on one zero, their energies agreed within 0.13 meV per atom in nine of ten, but about one magnetic run in fifty ended in another state."}, "notes": ["A learned potential took the relaxation's first steps, and DFT finished it. No distortion of lower symmetry was looked for, except any that an order of spins or orbitals brings, so the crystal may be unstable against one.", "The hull is built from a list of measured and predicted phases of these elements, in the same method. Most of those were relaxed by a learned potential and then loosely by DFT, which in a few left the potential's cell as it was.", "In our tests the cohesive energies of 22 transition metals missed by 0.4 eV per atom on average, and a compound carries its elements' errors in proportion.", "The states at the Fermi level are averaged over about 0.1 eV.", "Our list of phases has no other structure of this formula, so none was compared.", "r²SCAN can give a metal moments that are too large, or that the real one lacks, and can choose the wrong order."], "structure": {"origin_choice": 2, "cell": {"a": 3.806, "c": 11.073}, "sites": [["Ca", "2c", 0.25, 0.25, 0.255], ["Mn", "2a", 0.75, 0.25, 0], ["Zn", "2b", 0.75, 0.25, 0.5], ["P", "2c", 0.25, 0.25, 0.8666]], "relaxed_in": "r²SCAN", "before_relaxation": {"source": "a calculated one from the Alexandria database", "space_group": "P4/nmm", "origin_choice": 2, "cell": {"a": 3.688, "c": 11.112}, "sites": [["Ca", "2c", 0.25, 0.25, 0.244], ["Mn", "2a", 0.75, 0.25, 0], ["Zn", "2b", 0.75, 0.25, 0.5], ["P", "2c", 0.25, 0.25, 0.8764]]}}, "values": {"formation_energy_eV_per_atom": -0.633, "energy_above_hull_meV_per_atom": 138, "cohesive_energy_eV_per_atom": 3.18, "band_gap_eV": 0.0, "states_at_fermi_level_per_eV_per_atom": 0.47, "unenhanced_sommerfeld_coefficient_mJ_per_K2_per_mol_of_atoms": 1.12, "density_g_per_cm3": 3.96, "volume_Å3_per_atom": 20.05, "magnetic_order": "antiferromagnetic", "kind_of_order_is_decided_in_this_method": true, "net_moment_μB_per_formula_unit": 0.0, "dimensions_of_bonding": 3, "is_polar": false, "nearest_neighbours_Å": {"Mn–P": 2.41, "Zn–Zn": 2.69, "Ca–P": 3.01}, "neighbours": {"Ca": "4 P at 3.01 Å and 4 Zn at 3.31 Å", "Mn": "4 P at 2.41 Å and 4 Mn at 2.69 Å [MnP₄ tetrahedron, angles 104 to 112°]", "Zn": "4 Zn at 2.69 Å and 4 Ca at 3.31 Å", "P": "4 Mn at 2.41 Å and 4 Ca at 3.01 Å"}, "shortest_distances_of_other_pairs_Å": {"Ca–Mn": 3.41, "Ca–Ca": 3.81}, "lowest_mixture_of_other_formulas": [{"formula": "CaMn2P2", "space_group": "P-3m1", "share_of_atoms": 0.339, "formation_energy_eV_per_atom": -0.989, "structure_is_from": "the Materials Project"}, {"formula": "Ca3P2", "space_group": "C2/m", "share_of_atoms": 0.286, "formation_energy_eV_per_atom": -1.334, "structure_is_from": "OQMD"}, {"formula": "MnZn", "space_group": "Pm-3m", "share_of_atoms": 0.229, "formation_energy_eV_per_atom": -0.111, "structure_is_from": "the Materials Project"}, {"formula": "Ca4Zn51", "space_group": "R-3", "share_of_atoms": 0.146, "formation_energy_eV_per_atom": -0.196, "structure_is_from": "the Materials Project"}], "energy_above_that_mixture_meV_per_atom": 138}, "notes_on_the_results": {"notes": ["Through its 4 P, Ca shares edges with 4 Ca and 4 Mn, and corners with 4 Ca (Ca–P–Ca 127°) and 8 Mn. Through its 4 P, Mn shares edges with 4 Ca and 4 Mn, and corners with 8 Ca and 4 Mn (Mn–P–Mn 104°). That count leaves out Zn.", "The formation energy is relative to fcc Ca, antiferromagnetic δ-Mn (lower in r²SCAN than its usual form), hcp Zn and black P (measured enthalpies usually start from red P or else from white P, which lies higher)."]}, "run_times": {"relaxation_and_ground_state": ["The learned potential PET-OMat, first guess at the structure, which DFT may not use (8 atoms): 9 s on 4 vCPUs (AMD EPYC).", "r²SCAN single point, 16 runs: from 11 s (8 atoms, 288 k-points, light settings) to 36 s (8 atoms, 588 k-points, spin-polarised) on 4 vCPUs (AMD EPYC), summing to 4.9 min.", "r²SCAN single point, 14 runs (spin-polarised, light settings): from 9 s (16 atoms, 128 k-points) to 28 s (32 atoms, 100 k-points) on 16 vCPUs (AMD EPYC), summing to 3.3 min.", "r²SCAN relaxation, 8 runs (spin-polarised): from 13 s (8 atoms, 256 k-points, 6 steps) to 68 s (32 atoms, 80 k-points, 6 steps) on 16 vCPUs (AMD EPYC), summing to 3.8 min.", "r²SCAN single point with band energies (8 atoms, 588 k-points, bands at 149 k-points, spin-polarised): 20 s on 16 vCPUs (AMD EPYC).", "Together these used 2.3 vCPU-hours."]}}